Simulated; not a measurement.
{"formula": "V5Mo2Al", "space_group": "I4/mmm", "property": "plasma frequency and Fermi velocity", "method": {"name": "r²SCAN", "program": "The DFT code and BoltzTraP2 26.3.1", "known_error": "In our tests on 28 metals, its plasma frequencies missed the measured ones by 13% in the median and were mostly too high, most of all in the magnets Fe and FeSn, at 1.7 and 2.6 times the measured."}, "notes": ["BoltzTraP2 interpolated the bands from 3078 irreducible k-points. The sums over the Fermi surface are at 300 K, without spin–orbit coupling. The plasma frequency is Drude's, unscreened. All electrons are taken to have one mean free path λ, which isn't calculated. Correlations that make electrons heavier are left out."], "values": {"plasma_frequency_eV": 4.62, "rms_fermi_velocity_1e5_m_per_s": 4.14, "resistivity_times_mean_free_path_1e-16_ohm_m2": 10.5, "lowest_plasma_frequency_eV": 4.54, "highest_plasma_frequency_eV": 4.79, "resistivity_times_mean_free_path_along_best_axis_1e-16_ohm_m2": 10.5, "resistivity_times_mean_free_path_along_worst_axis_1e-16_ohm_m2": 10.5}, "structure": {"cell": {"a": 6.051, "c": 6.108}, "sites": [["V", "2a", 0, 0, 0], ["V", "8f", 0.25, 0.25, 0.25], ["Mo", "4c", 0, 0.5, 0], ["Al", "2b", 0, 0, 0.5]], "relaxed_in": "r²SCAN", "starting_structure": "a calculated one from the Alexandria database"}, "ground_state": {"method": "r²SCAN", "program": "dft", "energy_above_hull_meV_per_atom": 40, "magnetic_order": "none"}, "notes_on_the_results": {"notes": ["The plasma frequency is 4.54 eV in the ab plane and 4.79 along c, with a root mean square of 4.62. On their own k-mesh, these sums have 0.67 states per eV and atom at the Fermi level."]}, "run_times": {"this_property": ["r²SCAN single point with band energies, 2 runs (8 atoms, 8×8×8 k-mesh): 13 s (bands at 75 k-points) and 20 s (bands at 180 k-points) on 4 vCPUs (AMD EPYC).", "r²SCAN single point with band energies, 8 runs (8 atoms, 8×8×8 k-mesh): from 9 s (bands at 320 k-points) to 20 s (bands at 1,539 k-points) on 16 vCPUs (AMD EPYC), summing to 1.8 min.", "BoltzTraP2, band interpolation and Boltzmann transport, 5 runs (8 atoms, 9 bands): from 8 s (75 irreducible k-points) to 87 s (3,078 irreducible k-points) on 4 vCPUs (AMD EPYC), summing to 2.1 min.", "Together these used 39 vCPU-minutes."]}}